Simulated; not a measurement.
{"formula": "Al2SiO5", "space_group": "Pnma", "property": "point defect", "of": {"defect": "F on O's site", "site": ["O", "4c", 0.0017, 0.25, 0.5231]}, "method": {"name": "HSE06 supercell at one k-point, with the atoms held where r²SCAN left them after a search in PBEsol, and corrected for its size", "program": "VASP 6.6.1, with our DFT code for the band gap and the permittivities, and pydefect 0.10.1 for the correction"}, "notes": ["Only the nearest neighbours are listed, so longer bonds may be left out.", "The remaining notes are on the crystal's structure and ground state.", "The gap in r²SCAN is typically 20 to 30% too narrow, by our tests."], "caution": "Some of these results are doubtful; see the notes after them.", "structure": {"cell": {"a": 7.68, "b": 5.767, "c": 7.499}, "sites": [["Al", "4a", 0, 0, 0], ["Al", "4c", 0.1549, 0.25, 0.3575], ["Si", "4c", 0.3403, 0.25, 0.8464], ["O", "4c", 0.0017, 0.25, 0.5231], ["O", "4c", 0.0665, 0.25, 0.1431], ["O", "4c", 0.4091, 0.25, 0.6399], ["O", "8d", 0.2227, 0.0143, 0.8742]], "relaxed_in": "r²SCAN", "starting_structure": "a measured one from the Crystallography Open Database"}, "values": {"host_band_gap_eV": 7.07, "stable_charges": [1, -1], "transition_levels": [{"charges": "+1/-1", "above_valence_band_eV": 5.28, "below_conduction_band_eV": 1.79}]}, "ground_state": {"method": "r²SCAN", "program": "our DFT code", "energy_above_hull_meV_per_atom": 0, "magnetic_order": "none"}, "notes_on_the_results": {"notes": ["Charges from +1 to −1 were calculated, in a supercell of 64 atoms whose images lie 9.5 Å apart. There, at one mean-value k-point, away from Γ, VASP relaxed 14 defect structures with PBEsol, and then, with r²SCAN, the best at each charge that the defect held. A relaxation stops, often at its first step in the second functional, once it is predicted to gain under 4 meV more in the first or 8 meV in the second, and that gain is counted. One that runs out of steps may have up to 50 meV left. The size correction (after Kumagai and Oba) uses a static permittivity of 6.5 to 7.5 by axis. Of three sites it is on the one that is lowest at a charge of +1, by 0.29 and 0.73 eV in PBEsol. Its other charges were started only there, and on another site its levels may differ. Of the four sites that O has, only three were calculated.", "VASP then ran HSE06 on three of the defect's structures and on the perfect cell, with the atoms held. Those are the states that were stable in r²SCAN or might become so, and the hybrid hasn't tested any other charge. The valence-band top is the perfect cell's highest level, moved by r²SCAN's step from its k-point to the true top, and the gap of 7.1 eV is HSE06's by our DFT code.", "As the Fermi level rises through the gap, the defect's charge goes from +1 to −1. (+1/−1) lies 5.28 eV above the valence-band top and 1.79 eV below the conduction-band bottom. It takes more than one electron at once (negative U), and there the charge 0 lies 0.52 eV higher.", "Counting from the valence-band top, the study from r²SCAN's energies, in the same gap, has (+1/−1) at 5.30 eV.", "At a charge of +1, it has 1 Si at 1.71 Å and 1 Al at 1.86 Å, where O had 1 Si at 1.58 Å and 1 Al at 1.71 Å. At a charge of −1, it has 1 Al at 1.68 Å, where O had 1 Si at 1.58 Å and 1 Al at 1.71 Å (of which 1 Si is now 3.16 Å away), and lies 0.3 Å off the site, and one Si atom has moved 1.3 Å away from the defect's site.", "HSE06 often makes so wide a gap too narrow, by a few tenths of an eV or, in the widest, by over 2 eV, so levels may lie further from one edge or both than is given, and one just inside the true gap may be missed.", "Another form of this crystal is 5 meV per atom lower, so this one may be unstable to a distortion that this supercell can't hold."], "on_the_method": {"known_error": "Twenty donors' levels were 0.13 eV from measured ones on average, but the eight deeper than 0.1 eV were 0.3 off and the worst 1.2."}}, "run_times": {"this_property": ["Our DFT code, r²SCAN single point (32 atoms, 36 k-points): 11 s on 4 vCPUs (AMD EPYC).", "Our DFT code, HSE06 single point with band energies (32 atoms, 16 k-points, bands at 2 k-points): 62 s on 16 vCPUs (AMD EPYC).", "Our DFT code, r²SCAN single point with band energies (32 atoms, 54 k-points, bands at 4 k-points): 15 s on 4 vCPUs (AMD EPYC).", "Our DFT code, r²SCAN DFPT Γ-point phonons, permittivity and Born charges with their ground state (32 atoms, 36 k-points, further k-points of its own for the field's response): 47 s on 16 vCPUs (AMD EPYC).", "pydefect, finite-size charge corrections, 15 runs: 1 to 3 s each on 4 vCPUs, summing to 29 s.", "Its runs, timed or not, include those on the perfect crystal, and the semilocal search for the defect's structures."]}}